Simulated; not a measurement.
{"material": "amorphous B₆₀N₃₂Si₈ at 2.116 g/cm³", "nominal_atomic_percent": {"B": 60.0, "N": 32.0, "Si": 8.0}, "how_its_cells_were_made": "Learned potentials (NEPs) cooled 6 melts of about 100 atoms (starting temperature 3300 to 3600 K) at 7.1 to 120 K/ps, at the stated density. Of several coolings of each, the amorphous one of lowest energy was annealed by the learned potential PET-MAD. The amorphous ones were 3 from NEP89 and 1 from the NEP fitted to PBEsol. VASP, in r²SCAN+rVV10 without spin, then relaxed each glass's atoms at 0 K. Springs hindered gas molecules from forming while it was hot. The density is an input. So fast a quench leaves far more dangling bonds than a real film has, and the composition may really crystallise or unmix.", "cells": 4, "density": {"method": "It's an input.", "g_per_cm3": 2.12}, "pressure": {"method": "The static pressure at that density, in r²SCAN+rVV10 by our DFT code.", "known_error": "It was within 1.5 GPa of VASP's in 19 films. It depends on the quench, and isn't a prediction of a deposited film's stress.", "gpa": -3.3}, "thermal_conductivity": {"method": "Calculated by the harmonic theory of Allen and Feldman, in r²SCAN+rVV10 without spin, by our plane-wave PAW DFT code. That relaxed each cell's atoms again at its volume, to 0.003 eV/Å, and found its force constants by perturbation theory, at 500 eV and the k-point (¼, ¼, ¼). They were interpolated to 4×4×4 wavevectors, with the long-ranged forces of the Born charges. Those forces are left out in cells 2, 3 and 4, where the filled and empty levels at that k-point, which may be a defect's, lie within 0.5 eV, and the levels there are smeared by 0.05 eV. A mode's diffusivity sums its couplings to the others by the heat flux, and we gave that sum's delta function a Gaussian's standard deviation of 2.1 meV, which is four spacings of the lower half of the modes. The modes have Bose–Einstein statistics, and the structure is frozen at every temperature. Anharmonicity, the long free paths of sound waves, any electrons' heat and a film's interfaces are left out.", "known_error": "It failed its check, and can read far too low. For 17 films of silicon nitride, silicon and carbon at room temperature, it gave a median 0.7 of the measured value, and 0.4 to 1.0 for eight in ten. It told them apart no better than one constant does. Hydrogenated silicon came out at a third of the measured value, and a bulk diamond-like carbon at under a tenth. Three carbon films read 0.8 to 1.5 at room temperature, and 0.4 to 0.9 at 100 K.", "numerical_tests": "In tests on ten networks' cells, more k-points moved the value at 300 K by 1% or less, and the Born charges' forces by up to 3%. Twice the atoms raised silicon's by 11%. VASP's force constants, with our own sum, agreed within about 1% in one cell.", "cautions": ["Some of these results are doubtful; see the notes after them."], "at_300_k_w_per_m_k": 1.27, "its_standard_error_over_the_cells": 0.05, "by_cell_at_300_k_w_per_m_k": {"1": 1.37, "2": 1.14, "3": 1.25, "4": 1.32}, "thermal_diffusivity_at_300_k_mm2_per_s": 0.648, "by_temperature_w_per_m_k": {"100 K": 0.419, "150 K": 0.687, "200 K": 0.921, "250 K": 1.11, "300 K": 1.27, "400 K": 1.49, "500 K": 1.63, "600 K": 1.72}, "notes_on_the_results": {"cautions": ["In cells 1 and 2, halving or doubling the Gaussian changes the value at 100 K by 13 to 14%."]}}, "minimum_thermal_conductivity": {"method": "Cahill and Pohl's formula, for comparison, with the speeds of sound from Voigt's averages of VASP's r²SCAN+rVV10 elastic constants. For those a learned potential proposed how the ions follow a strain.", "known_error": "For 17 films, the value at 300 K was a median 0.75 of the measured one, and 0.55 to 1.5 for eight in ten. It told them apart no better than one constant does.", "longitudinal_and_transverse_speeds_km_per_s": [9.91, 5.82], "at_300_k_w_per_m_k": 1.6, "at_high_temperature_w_per_m_k": 2.5}, "thermodynamics": {"method": "Our harmonic sums over the same r²SCAN+rVV10 modes of our DFT code, at constant volume.", "known_error": "They weren't checked against measurements. They leave out anharmonicity, expansion, the glass transition and the configurational entropy.", "heat_capacity_j_per_g_k": {"100 K": 0.214, "150 K": 0.403, "200 K": 0.594, "250 K": 0.77, "300 K": 0.926, "400 K": 1.17, "500 K": 1.35, "600 K": 1.48}, "vibrational_entropy_at_300_k_j_per_k_and_mole_of_atoms": 8.96, "zero_point_energy_mev_per_atom": 127.0}, "vibrations": {"method": "Our sums over the same harmonic r²SCAN+rVV10 modes and Allen–Feldman diffusivities of our DFT code, with the cells pooled. A participation ratio is 1 where all atoms share a mode's energy equally.", "known_error": "They weren't checked against measurements. In four cells of various glasses, VASP's wavenumbers agreed within about 5 cm⁻¹ (root mean square). So small a cell describes the lowest band poorly, and overstates a localised mode's participation ratio.", "columns": ["per cent of the modes", "their mean diffusivity in mm²/s", "per cent of the conductivity at 300 K", "their mean participation ratio at Γ", "per cent of the infrared intensity at Γ, by the Born charges of cell 1"], "by_wavenumber_per_cm": {"0 to 100": [1.4, 1.819, 7.8, 0.17, 0.1], "100 to 200": [6.1, 0.963, 17.8, 0.33, 0.6], "200 to 300": [8.9, 0.755, 18.8, 0.36, 0.7], "300 to 400": [9.1, 0.668, 15.3, 0.41, 1.6], "400 to 500": [9.8, 0.597, 12.7, 0.43, 1.8], "500 to 600": [10.4, 0.549, 10.4, 0.44, 1.5], "600 to 700": [10.9, 0.498, 8.1, 0.42, 3.0], "700 to 800": [8.3, 0.446, 4.4, 0.38, 4.4], "800 to 900": [5.9, 0.381, 2.1, 0.29, 3.7], "900 to 1000": [5.8, 0.3, 1.2, 0.27, 7.3], "1000 to 1100": [6.0, 0.219, 0.7, 0.23, 7.2], "1100 to 1200": [5.9, 0.134, 0.3, 0.19, 16.2], "1200 to 1300": [5.6, 0.151, 0.2, 0.18, 23.5], "1300 to 1400": [3.9, 0.177, 0.1, 0.15, 18.7], "1400 to 1500": [1.8, 0.098, 0.0, 0.12, 8.5], "1500 to 1600": [0.2, 0.008, 0.0, 0.02, 1.1]}}, "notes_on_the_results": {"remarks": ["2 of the 6 melts ended with crystallites or stacked layers, and are left out."]}, "run_times": ["r²SCAN+rVV10 relaxation, perturbation theory with a field and Allen–Feldman sums in our DFT code (100 atoms): 539 s on 16 vCPUs (AMD EPYC).", "r²SCAN+rVV10 relaxation, perturbation theory and Allen–Feldman sums in our DFT code, 3 runs (100 atoms): 363 to 430 s each on 16 vCPUs (AMD EPYC)."]}